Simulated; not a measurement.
{"material": "amorphous SiO₂/largely crystalline HfO₂ with an oxide layer of 75% Te and 25% Sr", "family": "dipole layers between amorphous silica and largely crystalline hafnia", "design": {"dopant": "Sr", "codopant": "Te", "share": 75}, "added_cations_1e14_per_cm2": {"Sr": 1.81, "Te": 5.44}, "method": "Learned potentials made this structure. NEP89 quenched the two films, and PET-MAD relaxed them, and then, with every mass set to 25 u, melted the middle of the stack at 5000 K, held it at 3200 K for 4.5 ps, cooled it to 1400 K in 9 ps and then to 100 K, and relaxed it. r²SCAN at 500 eV (PAW, Γ point, dipole correction) then relaxed it for up to 12 steps, towards 0.12 eV/Å. Atoms tagged 0 stayed where the potentials put them, and those tagged 2 moved as one body. The undoped stacks' and crystalline oxides' values were calculated beforehand in the DFT code, with the same PAW files. A threshold shift is the vacuum step of a blank, which is the same stack with a layer of HfO₂, less this stack's.", "check_against_measurements": "This method missed its check: for six elements, differences between mean shifts were 0.32 V off, where 0.25 was allowed and predicting no change gives 0.44. That supports a large change's direction, and not its size. The other quantities are unchecked. Measured with Sr alone, in other stacks: the most negative of five caps of unknown dose (Kirsch et al., Applied Physics Letters, 2008), whose shifts were 0.25 to 0.6 V in size (Sivasubramani et al., VLSI Symposium 2007). No measured shift was compared for Te.", "limits": "There is no silicon channel, gate metal or fixed charge, and the layer was put at the interface by hand. The potentials have no explicit long-range electrostatics. PET-MAD's energies favour large dipoles more than r²SCAN's do, so it probably exaggerates differences between layers. The slab's free faces can set its gap. The melt's height is fixed by an assumed volume for each oxide, which the added thickness mostly repeats.", "note": "This is one small glass. Its step scatters from glass to glass by 0.6 to 1.2 V, depending on the layer, so only the mean of many is a prediction. A state's shares are as the DFT code divides it among the atoms, and another division would give other shares.", "zero_of_the_shifts": "The blank only adds HfO₂ to HfO₂, which should shift nothing, yet its vacuum step lies 0.26 ± 0.05 V from that of the stack with no layer, for an unknown cause. So the zero of these shifts is unsure by about that much, and those from the blank were mostly more negative than the measured ones.", "threshold_shift_of_all_cells_V": {"mean": -0.873, "standard_error": 0.079, "cells": 127, "mean_from_the_stack_with_no_layer": -0.61}, "r2SCAN": {"vacuum_step_hafnia_less_silica_eV": 0.186, "slab_gap_eV": 2.193, "highest_filled_state_shares": {"O": 0.95, "Si": 0.0, "Hf": 0.05, "Te": 0.0, "Sr": 0.0}, "lowest_empty_state_shares": {"O": 0.41, "Si": 0.01, "Hf": 0.01, "Te": 0.57, "Sr": 0.0}, "threshold_shift_V": -1.475, "largest_force_left_eV_per_angstrom": 0.63, "dopants": {"Sr": {"effective_coordination_number": 4.83, "oxygen_bond_angstrom": 2.558, "share_of_its_oxygens_on_Si": 0.27, "share_of_its_oxygens_on_Hf": 0.73}, "Te": {"effective_coordination_number": 2.99, "oxygen_bond_angstrom": 1.897, "share_of_its_oxygens_on_Si": 0.22, "share_of_its_oxygens_on_Hf": 0.67}}, "Si_O_Si_bridges": 44, "oxygens_on_one_Si": 8, "O_O_bonds": 0}, "structure_from_the_learned_potentials": {"cell_angstrom": [10.5, 10.5, 30.0], "elements": "O O O Si O Si Si Si Si O O O Si O O Si O O Si O Si O O Si O Si O Si O Si O O O O O Si O O Si O Si O O O O O O Si O O O O O O O Si O Si Si Si Si O Si O O O O O Si O O O O Hf O Hf Hf O O O O O O O O O Hf Hf O O O Hf O Hf O O O O Hf O Hf O O O Hf O Hf Hf O O O O Hf Hf Hf O Hf Hf O Hf O O O Hf Hf Hf O O O Hf O Hf O O O O O O O O Hf O O O O O O Te Te Te O O O Sr O O O Te O Te Te O Sr O O O", "tags": "1010011110010111110000110000100011111101010100100001000111101011010101002212212212222111212111222221221121112122122111121111221212211121211112221111111111111111111111", "positions_angstrom": [[3.033, 5.641, 9.934], [8.64, 5.703, 7.639], [1.878, 9.752, 9.304], [5.654, 4.928, 6.829], [6.681, 10.021, 8.938], [5.683, 0.739, 9.132], [2.579, 2.715, 13.939], [1.622, 1.335, 11.444], [1.659, 4.869, 9.346], [6.353, 4.644, 8.276], [8.553, 8.902, 7.521], [2.658, 0.056, 11.677], [1.719, 0.686, 8.62], [8.173, 0.005, 12.054], [9.408, 3.767, 12.435], [9.61, 10.154, 11.356], [4.265, 0.069, 9.564], [0.101, 0.871, 11.777], [2.967, 1.622, 6.051], [2.766, 3.223, 5.74], [8.082, 9.222, 9.018], [2.188, 3.916, 8.109], [7.662, 7.883, 9.888], [3.108, 9.742, 10.351], [8.873, 7.211, 5.492], [7.969, 4.474, 8.486], [9.904, 9.843, 5.48], [2.728, 4.519, 6.693], [2.214, 2.533, 12.326], [0.227, 0.651, 6.021], [0.451, 7.987, 6.861], [4.494, 1.259, 5.557], [4.23, 9.865, 14.528], [9.241, 10.058, 9.778], [8.512, 4.513, 10.013], [3.554, 7.124, 9.386], [1.641, 1.73, 9.867], [1.694, 8.134, 15.921], [8.563, 2.838, 6.098], [7.71, 6.287, 15.519], [8.208, 5.837, 6.068], [6.296, 1.361, 10.527], [2.876, 1.287, 7.645], [9.796, 4.699, 17.567], [8.455, 3.114, 7.712], [5.592, 3.574, 5.964], [0.196, 5.433, 14.998], [9.53, 8.482, 6.307], [0.432, 0.506, 7.636], [6.58, 5.996, 6.021], [1.726, 0.815, 5.358], [9.203, 7.757, 13.744], [4.114, 5.325, 6.955], [0.811, 6.047, 8.648], [7.326, 1.817, 5.682], [10.369, 7.399, 12.625], [5.96, 9.262, 11.257], [6.609, 0.214, 11.669], [6.179, 7.742, 10.562], [1.43, 6.865, 7.395], [5.043, 0.798, 14.372], [1.761, 5.754, 6.244], [9.698, 4.707, 11.138], [0.663, 4.277, 10.473], [8.563, 4.352, 5.412], [1.546, 1.815, 14.786], [5.712, 1.647, 7.796], [5.176, 7.287, 9.311], [5.797, 2.002, 6.225], [10.35, 8.796, 11.781], [2.737, 7.598, 8.026], [9.898, 2.016, 5.717], [8.145, 3.029, 22.828], [9.619, 10.028, 24.213], [3.573, 9.784, 18.931], [9.621, 3.028, 24.213], [1.782, 8.278, 23.109], [9.035, 10.395, 19.607], [0.415, 4.776, 24.58], [2.895, 6.528, 22.825], [7.049, 8.378, 20.978], [5.616, 6.53, 22.631], [8.474, 1.279, 24.641], [3.222, 4.778, 24.639], [8.143, 6.531, 22.829], [3.282, 8.168, 10.639], [8.249, 3.317, 20.363], [2.341, 8.514, 17.945], [0.414, 8.279, 24.583], [3.803, 7.219, 17.361], [5.615, 10.028, 22.632], [7.181, 10.208, 20.229], [5.592, 6.673, 19.549], [0.566, 6.432, 20.411], [0.368, 3.027, 22.625], [5.663, 1.278, 24.588], [2.897, 3.028, 22.824], [8.474, 8.28, 24.641], [4.369, 3.027, 24.215], [6.944, 4.795, 20.972], [7.032, 1.279, 23.117], [3.221, 1.279, 24.638], [1.324, 7.01, 18.72], [4.743, 2.214, 17.738], [7.034, 4.779, 23.115], [6.424, 10.454, 18.466], [6.599, 1.56, 17.366], [0.231, 9.603, 20.589], [0.366, 10.027, 22.626], [9.371, 5.13, 20.393], [0.366, 6.529, 22.626], [8.475, 4.781, 24.64], [7.796, 6.597, 20.302], [7.03, 8.28, 23.118], [1.784, 4.776, 23.109], [1.28, 0.99, 20.987], [2.057, 6.306, 15.029], [7.82, 4.869, 17.11], [1.346, 2.085, 18.179], [4.366, 10.028, 24.216], [1.58, 8.207, 21.027], [3.215, 2.47, 19.902], [1.68, 4.735, 20.897], [1.289, 2.822, 20.258], [1.783, 1.279, 23.109], [9.619, 6.529, 24.212], [7.918, 6.5, 18.316], [5.663, 4.778, 24.585], [8.557, 1.519, 17.136], [4.366, 6.527, 24.215], [5.618, 3.027, 22.631], [10.139, 0.918, 18.064], [0.858, 9.841, 18.691], [9.853, 2.438, 19.615], [3.221, 8.278, 24.637], [2.642, 10.468, 16.657], [0.414, 1.279, 24.58], [7.207, 1.562, 20.942], [6.609, 3.717, 12.993], [9.545, 7.826, 20.466], [3.228, 1.142, 18.385], [2.894, 10.028, 22.825], [8.143, 10.029, 22.828], [5.662, 8.278, 24.59], [7.257, 3.395, 18.559], [4.072, 6.786, 14.282], [9.81, 6.239, 11.636], [5.639, 7.12, 17.737], [1.494, 10.219, 15.192], [4.753, 8.285, 13.377], [2.061, 5.049, 16.714], [6.138, 1.024, 15.504], [1.297, 7.112, 13.271], [4.829, 4.229, 19.658], [4.068, 2.068, 14.169], [5.852, 0.69, 12.972], [5.84, 6.801, 11.82], [8.089, 8.032, 15.21], [8.1, 3.709, 15.384], [8.103, 2.927, 13.665], [0.512, 4.057, 16.292], [2.712, 4.313, 14.103], [4.617, 4.802, 12.528], [5.761, 5.287, 17.211], [6.505, 8.468, 14.199], [10.429, 10.498, 16.151]]}, "structure_after_r2SCAN": {"cell_angstrom": [10.5, 10.5, 30.0], "elements": "O O O Si O Si Si Si Si O O O Si O O Si O O Si O Si O O Si O Si O Si O Si O O O O O Si O O Si O Si O O O O O O Si O O O O O O O Si O Si Si Si Si O Si O O O O O Si O O O O Hf O Hf Hf O O O O O O O O O Hf Hf O O O Hf O Hf O O O O Hf O Hf O O O Hf O Hf Hf O O O O Hf Hf Hf O Hf Hf O Hf O O O Hf Hf Hf O O O Hf O Hf O O O O O O O O Hf O O O O O O Te Te Te O O O Sr O O O Te O Te Te O Sr O O O", "tags": "1010011110010111110000110000100011111101010100100001000111101011010101002212212212222111212111222221221121112122122111121111221212211121211112221111111111111111111111", "positions_angstrom": [[3.006, 5.668, 9.917], [8.64, 5.703, 7.639], [1.86, 9.761, 9.311], [5.654, 4.928, 6.829], [6.681, 10.021, 8.938], [5.67, 0.731, 9.133], [2.413, 2.872, 13.88], [1.545, 1.394, 11.42], [1.672, 4.875, 9.346], [6.353, 4.644, 8.276], [8.553, 8.902, 7.521], [2.624, 0.149, 11.659], [1.719, 0.686, 8.62], [8.114, 0.068, 12.047], [9.43, 3.931, 12.461], [9.547, 10.179, 11.374], [4.247, 0.059, 9.543], [0.031, 0.909, 11.74], [2.967, 1.622, 6.051], [2.766, 3.223, 5.74], [8.082, 9.222, 9.018], [2.188, 3.916, 8.109], [7.638, 7.907, 9.931], [3.084, 9.777, 10.368], [8.873, 7.211, 5.492], [7.969, 4.474, 8.486], [9.904, 9.843, 5.48], [2.728, 4.519, 6.693], [1.931, 2.648, 12.318], [0.227, 0.651, 6.021], [0.451, 7.987, 6.861], [4.494, 1.259, 5.557], [3.986, 10.041, 14.447], [9.248, 10.035, 9.787], [8.511, 4.5, 10.004], [3.534, 7.141, 9.426], [1.6, 1.748, 9.838], [1.12, 8.247, 15.884], [8.563, 2.838, 6.098], [7.23, 6.206, 15.335], [8.208, 5.837, 6.068], [6.24, 1.374, 10.524], [2.876, 1.287, 7.645], [9.342, 4.602, 17.512], [8.455, 3.114, 7.712], [5.592, 3.574, 5.964], [-0.088, 5.571, 15.134], [9.53, 8.482, 6.307], [0.432, 0.506, 7.636], [6.58, 5.996, 6.021], [1.726, 0.815, 5.358], [8.8, 7.408, 13.439], [4.114, 5.325, 6.955], [0.811, 6.047, 8.648], [7.326, 1.817, 5.682], [10.252, 7.368, 12.597], [5.922, 9.294, 11.276], [6.543, 0.252, 11.682], [6.16, 7.751, 10.65], [1.43, 6.865, 7.395], [4.808, 0.96, 14.257], [1.761, 5.754, 6.244], [9.731, 4.733, 11.081], [0.649, 4.224, 10.41], [8.563, 4.352, 5.412], [1.509, 1.922, 14.826], [5.712, 1.647, 7.796], [5.157, 7.307, 9.391], [5.797, 2.002, 6.225], [10.254, 8.862, 11.939], [2.737, 7.598, 8.026], [9.898, 2.016, 5.717], [7.294, 2.864, 22.681], [8.768, 9.863, 24.065], [2.9, 9.604, 18.996], [8.77, 2.863, 24.065], [0.931, 8.113, 22.962], [8.346, 10.281, 19.487], [-0.436, 4.611, 24.433], [2.044, 6.362, 22.678], [6.244, 8.177, 20.804], [4.765, 6.364, 22.484], [7.623, 1.114, 24.494], [2.372, 4.613, 24.492], [7.292, 6.366, 22.682], [3.233, 8.203, 10.664], [7.528, 3.17, 20.296], [1.709, 8.4, 17.916], [-0.437, 8.113, 24.436], [3.106, 7.012, 17.043], [4.764, 9.863, 22.484], [6.492, 10.018, 20.097], [4.906, 6.382, 19.161], [-0.192, 6.29, 20.245], [-0.483, 2.862, 22.477], [4.812, 1.112, 24.441], [2.046, 2.863, 22.677], [7.623, 8.115, 24.494], [3.518, 2.862, 24.068], [6.183, 4.637, 20.832], [6.181, 1.114, 22.969], [2.37, 1.114, 24.491], [0.682, 6.869, 18.591], [4.155, 2.062, 17.95], [6.183, 4.614, 22.968], [5.826, 10.213, 18.299], [6.005, 1.483, 17.444], [-0.51, 9.462, 20.441], [-0.485, 9.862, 22.478], [8.597, 4.989, 20.246], [-0.485, 6.363, 22.479], [7.624, 4.616, 24.493], [7.027, 6.432, 20.125], [6.179, 8.114, 22.971], [0.933, 4.611, 22.962], [0.487, 0.811, 20.823], [1.844, 6.356, 15.178], [7.388, 4.722, 17.009], [0.73, 2.007, 18.128], [3.515, 9.862, 24.068], [0.793, 8.041, 20.882], [2.48, 2.306, 19.968], [0.905, 4.611, 20.763], [0.551, 2.691, 20.179], [0.932, 1.113, 22.962], [8.768, 6.363, 24.065], [7.272, 6.37, 18.113], [4.812, 4.612, 24.438], [7.956, 1.44, 17.048], [3.516, 6.362, 24.068], [4.767, 2.862, 22.484], [9.528, 0.848, 17.96], [0.17, 9.687, 18.516], [9.134, 2.331, 19.494], [2.37, 8.113, 24.49], [2.232, 10.449, 16.673], [-0.437, 1.114, 24.433], [6.431, 1.404, 20.744], [6.727, 3.462, 12.832], [8.77, 7.672, 20.253], [2.603, 0.997, 18.484], [2.043, 9.863, 22.678], [7.292, 9.864, 22.681], [4.811, 8.113, 24.443], [6.67, 3.346, 18.409], [3.932, 7.012, 14.444], [9.941, 6.298, 11.412], [4.99, 6.892, 17.374], [1.155, 10.314, 15.165], [4.614, 8.404, 13.414], [1.704, 4.871, 16.777], [5.674, 1.316, 15.526], [1.104, 7.128, 13.398], [4.018, 4.088, 19.762], [3.958, 2.285, 13.846], [5.819, 0.676, 13.021], [5.825, 6.862, 11.953], [7.961, 7.841, 15.05], [7.911, 3.753, 15.228], [8.23, 2.86, 13.595], [0.132, 4.041, 16.241], [2.539, 4.459, 14.174], [5.126, 4.895, 13.735], [5.255, 5.139, 16.657], [6.338, 8.613, 14.335], [10.037, 10.699, 15.981]]}, "run_times": ["melt and quench of 2 cells with the learned potential PET-MAD, 64 runs (166 atoms): 2,461 to 4,590 s each on 4 vCPUs (AMD EPYC, Intel Xeon).", "r²SCAN relaxation, 128 runs (166 atoms): 135 to 1,340 s each on 16 vCPUs (AMD EPYC, Intel Xeon).", "HSE06 single point, 3 runs (166 atoms): 553 to 999 s each on 16 vCPUs (AMD EPYC, Intel Xeon)."]}